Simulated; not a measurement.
{"formula": "EuTiO3", "space_group": "Pm-3m", "property": "the electronic and static permittivities, Born charges and optical vibrations at Γ", "method": {"name": "the dielectric response, starting from the crystal as relaxed in HSE06", "program": "our DFT code", "as_run": ["Our DFT code calculated the response to a field and the vibrations at Γ by perturbation theory in HSE06, for the relaxed crystal, in its magnetic order. The force constants come from a coarser k-mesh than usual, on which soft polar vibrations come out too soft."], "in_general": "Perturbation theory gives the electronic permittivity and, except in most magnets, the Born charges. Where it can't take the ground state's functional, another stands in. Harmonic vibrations give the ions' part. Against measurements, r²SCAN's electronic permittivity was typically 5% off (HSE06's 2%), at worst 31% high or 66% low, and the top frequency 3%. Across 120 crystals, r²SCAN's static permittivity was typically 4% off below 20, and 21% above. Our DFT code gives the electrons' response and force constants. A repeat uses VASP. Our own scripts take slopes where runs give only forces or Berry phases, impose symmetry and sum rules, find the modes, and apply Gonze and Lee's formulas.", "caveats": ["In our test on EuS, HSE06's electronic permittivity was about two fifths above the measured one."]}, "notes": ["Our DFT code calculated the response to a field and the vibrations at Γ by perturbation theory in HSE06, for the relaxed crystal, in its magnetic order. The force constants come from a coarser k-mesh than usual, on which soft polar vibrations come out too soft.", "In our test on EuS, HSE06's electronic permittivity was about two fifths above the measured one."], "caution": "Some of these results are doubtful; see the notes after them.", "structure": {"cell": {"a": 3.895}, "sites": [["Eu", "1a", 0, 0, 0], ["Ti", "1b", 0.5, 0.5, 0.5], ["O", "3c", 0, 0.5, 0.5]], "relaxed_in": "HSE06", "starting_structure": "a measured one from the Crystallography Open Database"}, "values": {"electronic_permittivity": null, "static_permittivity": null, "refractive_index": null, "birefringence": null, "lowest_optical_vibration_at_Γ_in_cm⁻¹": null, "highest_vibration_at_Γ_without_the_longitudinal_shift_in_cm⁻¹": null, "highest_vibration_at_Γ_with_the_longitudinal_shift_in_cm⁻¹": null}, "notes_on_the_results": {"notes": ["This tool's values are printed only as calculated, and are too unsure to count as results. It has a soft vibration that may be polar, which may need a finer k-mesh than is used for a cell of this size.", "Electronic permittivity ε∞, with the ions held: 7.06. Well below the gap and above the vibrations, the mean gives a refractive index of 2.657.", "Born charges in e, as means over directions: Eu +2.50, Ti +7.06, O −3.19 (principal values −5.33, −2.12 and −2.12).", "The static permittivity is too unsure to count as a result. A polar vibration, at 26i cm⁻¹, is too near zero to tell whether the crystal would distort, since for such a vibration a real frequency under 46 cm⁻¹ can't be told from an imaginary one. From the electrons and the real vibrations alone, the static permittivity would be 33.6.", "Optical vibrations at Γ, without the longitudinal shift, in cm⁻¹: 26i* (×3), 147* (×3), 248 (×3), 536* (×3). Those marked * are infrared-active. The lowest one's kinetic energy is 81% O and 15% Eu, and the highest one's 100% O. With the field that a long polar wave brings, the highest frequency in any direction is 691 cm⁻¹, and that vibration's kinetic energy is 81% O and 18% Ti."], "on_the_method": {"caveats": ["This tool's values are printed only as calculated, and are too unsure to count as results. It has a soft vibration that may be polar, which may need a finer k-mesh than is used for a cell of this size.", "The static permittivity is too unsure to count as a result. A polar vibration, at 26i cm⁻¹, is too near zero to tell whether the crystal would distort, since for such a vibration a real frequency under 46 cm⁻¹ can't be told from an imaginary one."]}}, "run_times": {"this_calculation": ["Our DFT code, HSE06 DFPT Γ-point phonons with their ground state (10 atoms, 4×4×4 k-mesh, spin-polarised): 10 min on 16 vCPUs (AMD EPYC).", "Our DFT code, HSE06 single point (10 atoms, 4×4×4 k-mesh, spin-polarised): 11 s on 16 vCPUs (AMD EPYC).", "Our DFT code, HSE06 DFPT permittivity and Born charges with their ground state (10 atoms, 4×4×4 k-mesh, 4×4×4 k-mesh for the field's response in a reduced basis, 3×3×3 k-mesh for the exact exchange in that response, spin-polarised): 7.0 min on 16 vCPUs (Intel Xeon).", "Together these used 4.6 vCPU-hours."]}}